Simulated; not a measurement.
{"formula": "CuNiMnSe3", "space_group": "P2_1/m", "property": "plasma frequency and Fermi velocity", "method": {"name": "r²SCAN+rVV10", "program": "The DFT code and BoltzTraP2 26.3.1", "known_error": "In our tests on 28 metals, its plasma frequencies missed the measured ones by 13% in the median and were mostly too high, most of all in the magnets Fe and FeSn, at 1.7 and 2.6 times the measured."}, "notes": ["BoltzTraP2 interpolated the bands from 639 irreducible k-points. The sums over the Fermi surface are at 300 K, without spin–orbit coupling. The plasma frequency is Drude's, unscreened. All electrons are taken to have one mean free path λ, which isn't calculated. Correlations that make electrons heavier are left out.", "These are the figures of the magnetic order that is given, and can change much with that order.", "The remaining notes are on the crystal's structure and ground state.", "Without a U, r²SCAN+rVV10 can turn an insulating sulfide or selenide with moments into a metal, as r²SCAN did GaV₄S₈ in our tests, though most such metals had no gap in HSE06 either.", "r²SCAN+rVV10 can give a metal moments that are too large, or that the real one lacks, and can choose the wrong order."], "values": {"plasma_frequency_eV": 2.44, "rms_fermi_velocity_1e5_m_per_s": 3.14, "resistivity_times_mean_free_path_1e-16_ohm_m2": 27.9, "lowest_plasma_frequency_eV": 1.39, "highest_plasma_frequency_eV": 3.57, "resistivity_times_mean_free_path_along_best_axis_1e-16_ohm_m2": 13.7, "resistivity_times_mean_free_path_along_worst_axis_1e-16_ohm_m2": 70.5, "spin_polarisation_of_current_percent": 37}, "structure": {"cell": {"a": 6.804, "b": 3.586, "c": 9.629, "beta": 102.07}, "sites": [["Cu", "2e", 0.0945, 0.25, 0.0827], ["Ni", "2e", 0.5561, 0.25, 0.424], ["Mn", "2e", 0.7216, 0.25, 0.7041], ["Se", "2e", 0.0771, 0.25, 0.8272], ["Se", "2e", 0.2267, 0.25, 0.4897], ["Se", "2e", 0.4533, 0.25, 0.1787]], "relaxed_in": "r²SCAN+rVV10", "starting_structure": "a calculated one from the Open Quantum Materials Database"}, "ground_state": {"method": "r²SCAN+rVV10", "program": "dft", "energy_above_hull_meV_per_atom": 101, "magnetic_order": "ferrimagnetic"}, "notes_on_the_results": {"notes": ["The plasma frequency is 3.57 eV along b, 1.80 at 23° from [101] and 1.39 at 3° from [10−1], with a root mean square of 2.44.", "The resistivity times λ is 13.7 × 10⁻¹⁶ Ω m² along b, 49.2 at 23° from [101] and 70.5 at 4° from [10−1], with a harmonic mean of 27.9.", "The mean plasma frequency is 2.02 eV for the majority spin and 1.37 eV for the minority spin, which add in squares. In these sums the two spins have 0.33 and 0.11 states per eV and atom, with root-mean-square velocities of 2.99 and 3.56 × 10⁵ m/s. With one relaxation time, the current's spin polarisation is 37%, in favour of the majority spin."]}, "run_times": {"this_property": ["r²SCAN+rVV10 single point with band energies, 6 runs (12 atoms, 400 k-points, spin-polarised): from 25 s (bands at 99 k-points) to 88 s (bands at 320 k-points) on 16 vCPUs, summing to 5.9 min.", "BoltzTraP2, band interpolation and Boltzmann transport, 3 runs (12 atoms, 13 bands): from 3 s (99 irreducible k-points) to 4 s (639 irreducible k-points) on 4 vCPUs (Intel Xeon), summing to 10 s.", "Together these used 95 vCPU-minutes."]}}